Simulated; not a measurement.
{"formula": "HgMn4Cl8", "space_group": "C2/m", "property": "refractive index and optical absorption", "method": {"name": "r²SCAN+U by independent particles, moved to HSE06's gap, without excitons, local fields, phonons or spin–orbit coupling", "program": "dft", "known_error": "We have no test on magnets, and in our tests on 54 other crystals with direct gaps over 1.2 eV, it missed the refractive index measured below the gap by 3% on average."}, "notes": ["In a magnet one shift for all transitions is crude, and those within an ion's own shell, which colour many such crystals, are missing. If p, d or f levels of Hg form a band edge, spin–orbit coupling mixes them, which can brighten a weak or forbidden transition, though not one that parity forbids, and can shrink the spread between polarisations.", "The onsets share the error of HSE06's gap. We have no test on such magnets, and in our tests on 44 magnetic insulators of 3d metals HSE06 missed the measured gap by 0.7 eV on average.", "Coordinates of k are in the reciprocal axes of the conventional cell.", "The remaining notes are on the crystal's structure and ground state.", "In our tests on five chlorides and bromides, the gap in r²SCAN with a U was up to 1.5 eV too narrow.", "r²SCAN+U can choose the wrong magnetic order, or give one to a crystal that really has none."], "caution": "Some of these results are doubtful; see the notes after them.", "values": {"refractive_index_at_long_wavelengths": 1.9, "electronic_permittivity": 3.6, "refractive_index_at_589_nm": 1.95, "refractive_index_at_589_nm_by_polarisation": {"at 5° from c": 1.92, "nearly perpendicular to the bc plane": 1.93, "along b": 2.0}, "birefringence_at_long_wavelengths": 0.057, "birefringence_at_589_nm": 0.074, "abbe_number": 23, "onset_of_direct_absorption_at_1_per_μm_eV": 3.1, "onset_above_band_gap_eV": 0.26, "onset_of_direct_absorption_at_10_per_μm_eV": 4.16, "direct_absorption_at_589_nm_per_μm": 0, "efficiency_of_an_ideal_solar_cell_0.5_μm_thick_by_direct_absorption_percent": 2.0}, "structure": {"cell": {"a": 18.101, "b": 3.729, "c": 12.492, "beta": 131.19}, "sites": [["Hg", "2a", 0, 0, 0], ["Mn", "4i", 0.1473, 0, 0.4702], ["Mn", "4i", 0.3364, 0, 0.1744], ["Cl", "4i", 0.0398, 0, 0.7338], ["Cl", "4i", 0.2896, 0, 0.929], ["Cl", "4i", 0.3363, 0, 0.6518], ["Cl", "4i", 0.3631, 0, 0.4029]], "relaxed_in": "r²SCAN+U (U = 1.7 eV on Mn)", "starting_structure": "a calculated one from the Alexandria database"}, "ground_state": {"method": "r²SCAN+U", "program": "dft", "energy_above_hull_meV_per_atom": 27, "magnetic_order": "ferrimagnetic"}, "notes_on_the_results": {"notes": ["Every transition is moved up by 0.36 eV, which makes the least direct gap 3.06 eV, as in HSE06. The band gap in HSE06 is 2.83 eV, and without phonons nothing is absorbed between the two.", "The transition across r²SCAN+U's least direct gap, at the zone-boundary point k = (0.5, 0.5, −0.5), is weak: its Kane energy 2|p|²/m is 0.10 eV, as a mean over polarisations. The first transition at that point whose mean Kane energy is 1 eV or more lies 0.92 eV higher.", "Some polarisation reaches 1 per μm at 3.08 eV, but from 3.28 to 3.54 eV none does, and only at 4.19 eV do they all. The first polarisation lies along b and the last at 20° from c, 90° apart. In between, the strongest absorption falls back to 0.54 per μm, at 3.44 eV.", "Up to 10 eV, the mean ε₂, smoothed by 0.1 eV, has peaks of 1.3 at 4.5 eV, 4.2 at 6.6 eV and 3.8 at 7.9 eV.", "Sunlight (AM1.5G) offers 2.8 mA/cm² above the band gap of 2.83 eV, of which a film 500 nm thick on a mirror, with no reflection at its front, absorbs 0.9 by direct transitions. With only the radiative loss of a perfect absorber with that gap, a film's efficiency would be 2.0%.", "A weaker band lies below the main absorption, and the onset at 1 per μm may be either's.", "The remaining notes are on the crystal's structure and ground state.", "Its opposed Mn moments are equal, as in an antiferromagnet, and it counts as ferrimagnetic only because no symmetry relates their sites."]}, "run_times": {"this_property": ["HSE06 single point, 2 runs (13 atoms, 24 k-points, spin-polarised): 39 to 43 s each on 16 vCPUs (Intel Xeon).", "PBEsol+U single point (13 atoms, 16 k-points, spin-polarised): 11 s on 4 vCPUs (Intel Xeon).", "r²SCAN+U single point with independent-particle optics (13 atoms, 160 k-points, 80-point k-mesh for the optics, 147 bands, k·p interpolation between the k-points, spin-polarised): 96 s on 16 vCPUs (Intel Xeon).", "r²SCAN+U single point with independent-particle optics (13 atoms, 160 k-points, 1 k-point for the optics, 47 empty bands, spin-polarised): 65 s on 16 vCPUs (Intel Xeon).", "Together these used 66 vCPU-minutes."]}}